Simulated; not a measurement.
{"formula": "InWO2", "space_group": "C2/m", "property": "phonon spectrum", "method": {"name": "harmonic phonons by finite displacements in r²SCAN+U", "program": "The DFT code for the forces and phonopy 4.13 for the interpolation, with our own scripts for the force constants and sums", "known_error": "In our tests on crystals that r²SCAN makes magnetic metals, the highest optical frequency at Γ, without any longitudinal shift, was typically 4% from the measured one and at worst 19% (12 crystals), but it gave a stable ferromagnet (hcp Co) a large imaginary mode in two programs."}, "notes": ["The force constants are from frozen waves at 14 distinct wavevectors, on a superlattice that is at least 12 Å across.", "The electrons are smeared by 0.15 eV, which weakens any anomaly that comes from the Fermi surface.", "The sums over the modes are given whether or not the crystal survives to each temperature, and leave out anharmonicity, thermal expansion, the electrons' part and the spins' part.", "The k-points can move a metal's low modes far: in our tests a denser mesh raised one by half in one metal, and made a large imaginary one real in another.", "The spectrum is that of this magnetic state, and weak moments that the real metal lacks could hide an instability.", "An instability that the Fermi surface causes between the calculated wavevectors could be missed, as could a weak one to a uniform strain.", "The Debye temperature is that of a Debye spectrum with the same mean frequency, and can lie far from the usual one, which rests on the sound waves.", "The dispersion's lines are in the reciprocal axes of the conventional cell, and run from Γ up to the wave that doubles the primitive cell. A point with * is interpolated, which is least sure for the lowest branches, and can make a real mode imaginary.", "Wavevectors q are in the reciprocal axes of the conventional cell.", "The values leave out spin–orbit coupling.", "The remaining notes are on the crystal's structure and ground state.", "The magnetic orders were compared without spin–orbit coupling, which is strong on W, and can change which is lowest.", "r²SCAN+U can choose the wrong magnetic order, or give one to a crystal that really has none."], "caution": "Some of these results are doubtful; see the notes after them.", "structure": {"cell": {"a": 5.269, "b": 3.319, "c": 6.947, "beta": 103.09}, "sites": [["In", "2a", 0, 0, 0], ["W", "2d", 0, 0.5, 0.5], ["O", "4i", 0.1034, 0, 0.3409]], "relaxed_in": "r²SCAN+U (U = 3 eV on W)", "starting_structure": "a calculated one from the Alexandria database"}, "values": {"has_imaginary_modes": false, "highest_frequency_cm-1": 511, "optical_frequencies_at_gamma_cm-1": [43, 45, 159, 411, 430, 446, 463, 463, 474], "frequencies_at_zone_boundary_cm-1": {"q = (0, 0, 1/2)": [35, 36, 37, 37, 98, 127, 389, 420, 450, 460, 461, 491], "q = (1/2, 1/2, 1/2)": [45, 84, 106, 123, 135, 224, 329, 405, 438, 439, 477, 478], "q = (1/2, 1/2, 0)": [46, 97, 115, 117, 128, 218, 331, 402, 433, 442, 479, 485], "q = (1, 0, 1/2)": [59, 89, 115, 122, 146, 147, 273, 388, 432, 437, 452, 454], "q = (1, 0, 0)": [59, 83, 86, 132, 149, 158, 309, 393, 431, 441, 450, 456]}, "dispersion_cm-1": {"(ζ, 0, 0)": {"ζ = 0": [0, 0, 0, 43, 45, 159, 411, 430, 446, 463, 463, 474], "ζ = 1/4*": [18, 29, 42, 61, 67, 154, 400, 428, 430, 432, 473, 496], "ζ = 1/2": [38, 53, 61, 102, 107, 146, 373, 390, 418, 431, 475, 502], "ζ = 3/4*": [53, 76, 79, 126, 139, 148, 332, 378, 422, 436, 466, 479], "ζ = 1": [59, 83, 86, 132, 149, 158, 309, 393, 431, 441, 450, 456]}, "(0, ζ, 0)": {"ζ = 0": [0, 0, 0, 43, 45, 159, 411, 430, 446, 463, 463, 474], "ζ = 1/4*": [34, 51, 60, 78, 142, 148, 392, 425, 448, 451, 461, 493], "ζ = 1/2": [72, 90, 107, 108, 131, 221, 344, 389, 421, 441, 483, 510], "ζ = 3/4*": [82, 89, 119, 135, 141, 164, 365, 373, 415, 445, 446, 488], "ζ = 1": [59, 83, 86, 132, 149, 158, 309, 393, 431, 441, 450, 456]}, "(0, 0, ζ)": {"ζ = 0": [0, 0, 0, 43, 45, 159, 411, 430, 446, 463, 463, 474], "ζ = 1/8*": [11, 12, 30, 43, 45, 157, 410, 425, 447, 462, 463, 478], "ζ = 1/4*": [21, 22, 42, 43, 59, 148, 403, 420, 448, 462, 462, 485], "ζ = 3/8*": [30, 31, 39, 41, 84, 136, 393, 420, 449, 461, 461, 490], "ζ = 1/2": [35, 36, 37, 37, 98, 127, 389, 420, 450, 460, 461, 491]}}, "density_of_states": {"bin_width_cm-1": 40, "percent_of_modes": [2, 13, 17, 13, 2, 2, 0, 0, 4, 7, 16, 15, 8]}, "mean_frequency_cm-1": 267, "mean_frequency_by_element_cm-1": {"In": 94, "W": 148, "O": 413}, "debye_temperature_of_the_mean_frequency_K": 513, "widest_gap_cm-1": 46, "branch_groups": [{"branches": 6, "range_cm-1": [0, 227], "kinetic_energy_percent": {"In": 50, "W": 45}}, {"branches": 6, "range_cm-1": [273, 511], "kinetic_energy_percent": {"O": 95}}], "zero_point_energy_meV_per_atom": 49.7, "vibrational_free_energy_meV_per_atom": {"50 K": 49, "100 K": 45, "200 K": 29, "298 K": 5, "600 K": -110, "1000 K": -319}, "vibrational_entropy_J_per_K_mol_atoms": {"50 K": 4.0, "100 K": 10.1, "200 K": 20.1, "298 K": 27.9, "600 K": 43.7, "1000 K": 56.1}, "isochoric_heat_capacity_J_per_K_mol_atoms": {"50 K": 6.5, "100 K": 11.3, "200 K": 17.8, "298 K": 21.0, "600 K": 23.8, "1000 K": 24.5}, "isochoric_specific_heat_at_298_K_J_per_g_K": 0.254, "mean_on_site_force_constant_N_per_m": {"In": 70, "W": 357, "O": 168}, "rms_displacement_along_one_axis_at_298_K_Å": {"In": 0.118, "W": 0.075, "O": 0.089}, "rms_displacement_along_one_axis_at_0_K_Å": {"In": 0.044, "W": 0.03, "O": 0.055}, "rms_displacement_by_axis_at_298_K_Å": {"In": {"a": 0.122, "b": 0.141, "c": 0.085}, "W": {"a": 0.086, "b": 0.069, "c": 0.07}, "O": {"a": 0.097, "b": 0.089, "c": 0.081}}}, "ground_state": {"method": "r²SCAN+U", "program": "dft", "energy_above_hull_meV_per_atom": 268, "magnetic_order": "antiferromagnetic"}, "notes_on_the_results": {"notes": ["The zone's boundary is listed only where a wave doubles the cell. The softest mode there has 100% of its kinetic energy on In, and moves the atoms mostly along b. In moves furthest.", "It's calculated as a metal, without LO–TO splitting, so if the real crystal has a gap, the top of each band of modes may be too low.", "The forces are those of its calculated antiferromagnetic order at 0 K.", "The remaining notes are on the crystal's structure and ground state.", "The crystal's relaxation began in space group R-3m with 4 atoms in the primitive cell, and didn't keep that symmetry.", "The lowest calculated mixture of competing phases rests on the fitted energy of W, with which that metal's compounds are usually off by 0.1 eV for each of its atoms, and seldom by over 0.3. Alloys and other metal-rich compounds of W are left out in r²SCAN+U, and one of them might lower the mixture.", "Against the structure on which the magnetic orders were first compared, the lowest one's relaxation strains the crystal by up to 7.5% and shifts atoms by up to 0.12 Å.", "A U works against bonds between atoms of Mo or W, and favours moments in their place. In this crystal, atoms of Mo or W have moments, and their polyhedra share edges or faces. Not all such neighbours really bond. But if these do, their moments, their couplings and the gap may be false, and a form with shorter bonds may be more stable. An oxide may also seem much more stable than it is: of 36 with such moments, the U lowered the energy above the hull in 28, and by over 100 meV per atom in 11.", "The crystal comes out as a metal with its U, which suits insulators: a U favours moments, and an order of charges or orbitals that would open a gap can be missed."]}, "run_times": {"this_property": ["r²SCAN+U single point, 81 runs (spin-polarised): from 15 s (8 atoms, 1,152 k-points) to 6.5 min (32 atoms, 288 k-points) on 16 vCPUs, summing to 2.8 h.", "phonopy, phonon spectrum and thermal properties from given force constants (4 atoms): 1 s on 4 vCPUs (AMD EPYC).", "phonopy, phonon density of states from given force constants (4 atoms): 2 s on 4 vCPUs (AMD EPYC).", "phonopy, phonon dispersion from given force constants (4 atoms): 2 s on 4 vCPUs (AMD EPYC).", "Together these used 45 vCPU-hours."]}}